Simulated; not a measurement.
{"formula": "ScI2Br", "space_group": "Immm", "property": "relaxed structure and formation energy", "method": {"name": "r²SCAN+rVV10", "program": "our DFT code", "known_error": "On layered crystals in our tests, it missed measured formation enthalpies by 0.08 eV per atom and volumes by 1.9% on average. Its competing phases and elements may have used any of our builds. Put on one zero, their energies agreed within 0.13 meV per atom in nine of ten, but about one magnetic run in fifty ended in another state."}, "notes": ["A learned potential took the relaxation's first steps, and DFT finished it. No distortion of lower symmetry was looked for, except any that an order of spins or orbitals brings, so the crystal may be unstable against one.", "The values with spin–orbit coupling rest on a further run, with no atom moved. All the others leave it out. In our tests on six compounds, our DFT code and VASP differed by 0.01 eV per atom on average in the coupling's effect on the formation energy.", "The hull is built from a list of measured and predicted phases of these elements, in the same method. Most of those were relaxed by a learned potential and then loosely by DFT, which in a few left the potential's cell as it was.", "In our tests the cohesive energies of 22 transition metals missed by 0.4 eV per atom on average, and a compound carries its elements' errors in proportion.", "Our list of phases has no other structure of this formula, so none was compared.", "The gap of a halide in r²SCAN+rVV10 is typically 25 to 35% too narrow, by our tests.", "With spin–orbit coupling a gap in r²SCAN+rVV10 is usually too narrow, so it needn't be nearer the real one than the gap without."], "caution": "Some of these results are doubtful; see the notes after them.", "values": {"formation_energy_eV_per_atom": -1.549, "energy_above_hull_meV_per_atom": 60, "cohesive_energy_eV_per_atom": 3.7, "band_gap_eV": 1.86, "gap_is_direct": false, "least_direct_gap_eV": 1.95, "density_g_per_cm3": 4.47, "volume_Å3_per_atom": 35.2, "magnetic_order": "none", "formation_energy_with_spin_orbit_eV_per_atom": -1.536, "band_gap_with_spin_orbit_eV": 1.75, "least_direct_gap_with_spin_orbit_eV": 1.89, "dimensions_of_bonding": 2, "is_polar": false, "nearest_neighbours_Å": {"Sc–Br": 2.64, "Sc–I": 2.88}, "neighbours": {"Sc": "2 Br at 2.64 Å and 4 I at 2.88 Å [ScBr₂I₄ octahedron]", "I": "2 Sc at 2.88 Å (90° apart)", "Br": "2 Sc at 2.64 Å (180° apart)"}, "lowest_mixture_of_other_formulas": [{"formula": "ScI3", "space_group": "R-3", "share_of_atoms": 0.667, "formation_energy_eV_per_atom": -1.437, "structure_is_by_analogy": true}, {"formula": "ScBr3", "space_group": "R-3", "share_of_atoms": 0.333, "formation_energy_eV_per_atom": -1.954, "structure_is_by_analogy": true}], "energy_above_that_mixture_meV_per_atom": 60}, "structure": {"cell": {"a": 4.073, "b": 5.277, "c": 13.102}, "sites": [["Sc", "2a", 0, 0, 0], ["I", "4j", 0.5, 0, 0.1553], ["Br", "2d", 0.5, 0, 0.5]], "relaxed_in": "r²SCAN+rVV10", "before_relaxation": {"source": "a calculated one from the Alexandria database", "space_group": "C2/m", "cell": {"a": 16.24, "b": 4.113, "c": 5.316, "beta": 91.08}, "sites": [["Sc", "2a", 0, 0, 0], ["I", "4i", 0.374, 0, 0.9928], ["Br", "2c", 0, 0, 0.5]]}}, "notes_on_the_results": {"notes": ["The crystal's relaxation moved far from the starting structure.", "The crystal's relaxation began in space group C2/m with 4 atoms in the primitive cell, and ended within 0.03 Å of the higher symmetry of space group Immm.", "Through its 4 I and 2 Br, Sc shares edges with 2 Sc, and corners with 2 Sc (Sc–Br–Sc 180°).", "The strongest bonds, judged by their lengths, form layers, and the shortest contact between those is I–I at 4.16 Å.", "The formation energy is relative to hcp Sc (ferromagnetic in r²SCAN+rVV10, unlike the real metal; the moments lower that metal by about 40 meV per Sc atom), solid I₂ and solid Br₂.", "No moments survive from a start with parallel spins.", "The band gap is indirect, from a point near k = (0, 0.39, 0.99) to the zone-boundary point k = (0, 0, 1). The least direct gap lies at a point near k = (0, 0.37, 1). Here k is in the reciprocal axes of the conventional cell."]}, "run_times": {"relaxation_and_ground_state": ["The learned potential PET-MAD, first guess at the structure, which DFT may not use (4 atoms): 9 s on 4 vCPUs (AMD EPYC).", "Our DFT code, r²SCAN+rVV10 single point, 2 runs (4 atoms): 7 s (48 k-points) and 10 s (60 k-points, spin-polarised) on 4 vCPUs (Intel Xeon).", "Our DFT code, r²SCAN+rVV10 relaxation, 2 runs (4 atoms): 14 s (72 k-points, 5 steps) and 21 s (60 k-points, 9 steps) on 4 vCPUs (Intel Xeon).", "Our DFT code, r²SCAN+rVV10 relaxation (4 atoms, 315 k-points, 5 steps): 11 s on 16 vCPUs (Intel Xeon).", "Our DFT code, r²SCAN+rVV10 single point with band energies, 3 runs (4 atoms, 72 k-points): from 10 s (bands at 37 k-points) to 15 s (bands at 114 k-points) on 4 vCPUs (Intel Xeon), summing to 37 s.", "Our DFT code, r²SCAN+rVV10+SOC single point with band energies (4 atoms, 48 k-points, bands at 14 k-points): 16 s on 4 vCPUs (Intel Xeon).", "Our DFT code, r²SCAN+rVV10+SOC single point with band energies (4 atoms, 48 k-points, with a search for the band edges over many further k-points): 9 s on 16 vCPUs (Intel Xeon).", "Together these used 13 vCPU-minutes."]}}